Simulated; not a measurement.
{"formula": "LiBa2ReN4", "space_group": "P2_1/m", "property": "spin–orbit splittings at the band edges", "method": {"name": "r²SCAN with spin–orbit coupling", "program": "dft", "known_error": "In our tests on 11 semiconductors with no atom heavier than tellurium, r²SCAN's split-off energies were typically 5% under the measured ones (in Carrier and Wei, arXiv:cond-mat/0403409), while its gaps are usually too narrow, and its spin splittings have had only one test against measurement (Sakano et al., arXiv:1205.3005)."}, "notes": ["The bands, and so the gap, were made self-consistent with spin–orbit coupling, with no atom moved.", "The crystal has an inversion, which with time reversal keeps every level twofold, so no band's spins are split.", "Coordinates of k are in the reciprocal axes of the conventional cell.", "The remaining notes are on the crystal's structure and ground state.", "The gap in r²SCAN is typically 20 to 30% too narrow, by our tests."], "structure": {"cell": {"a": 6.54, "b": 6.002, "c": 7.485, "beta": 109.71}, "sites": [["Li", "2e", 0.15, 0.25, 0.3644], ["Ba", "2e", 0.6912, 0.25, 0.4217], ["Ba", "2e", 0.7647, 0.25, 0.946], ["Re", "2e", 0.2073, 0.25, 0.7861], ["N", "2e", 0.3727, 0.25, 0.0337], ["N", "2e", 0.3793, 0.25, 0.6343], ["N", "4f", 0.032, 0.0077, 0.7347]], "relaxed_in": "r²SCAN", "starting_structure": "a calculated one from the Materials Project"}, "values": {"r²SCAN_gap_without_the_coupling_eV": 2.19, "r²SCAN_gap_with_the_coupling_eV": 2.19, "valence_top_at": "near k = (0.21, 0, −0.17)", "conduction_bottom_at": "Γ", "valence_spin_splitting_meV": 0, "valence_spin_splitting_coefficient_α_eV_Å": 0, "conduction_spin_splitting_meV": 0, "conduction_spin_splitting_coefficient_α_eV_Å": 0}, "ground_state": {"method": "r²SCAN", "program": "dft", "energy_above_hull_meV_per_atom": 0, "magnetic_order": "none"}, "notes_on_the_results": {"notes": ["Without the coupling, neither edge is a threefold level that lies clear of the other bands, so no split-off energy is given."]}, "run_times": {"this_property": ["r²SCAN+SOC single point with band energies (16 atoms, 36 k-points, with a search for the band edges over many further k-points): 17 s on 16 vCPUs (AMD EPYC)."]}}